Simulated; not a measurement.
{"formula": "BeCdSn2As4", "space_group": "I-42m", "property": "electric field gradients and quadrupole couplings", "method": {"name": "r²SCAN+rVV10", "program": "dft", "known_error": "In our tests on 74 crystals, 83 quadrupole couplings of various elements lay typically 10% from the measured ones, and within 25% four times in five, though small ones can be far off."}, "notes": ["The gradients are for atoms at rest. Vzz is the tensor's principal value of largest size. A coupling is the size of eQVzz/h, for the isotope's tabulated quadrupole moment Q (Stone, IAEA, INDC(NDS)-0833, 2021).", "Spin–orbit coupling is left out, which can move the gradients at and beside Sn. In our tests it moved some heavy elements' by next to nothing, and Bi's in Bi₂Se₃ by over half.", "The remaining notes are on the crystal's structure and ground state.", "The ground state's two gaps alone don't show whether spin–orbit coupling has inverted the bands.", "With spin–orbit coupling a gap in r²SCAN+rVV10 is usually too narrow, unless the bands are inverted, so it needn't be nearer the real one than the gap without."], "caution": "The crystal's structure or ground state is in some doubt; see the notes after the results.", "values": {"sites": {"Be": {"Vzz_1e21_V_per_m2": -0.015, "asymmetry": 0.0, "isotope": "9Be", "quadrupole_coupling_size_MHz": 0.019, "highest_NQR_line_MHz": 0.009}, "Cd": {"Vzz_1e21_V_per_m2": 4.79, "asymmetry": 0.0}, "Sn": {"Vzz_1e21_V_per_m2": -0.39, "asymmetry": 0.0}, "As": {"Vzz_1e21_V_per_m2": -18.0, "asymmetry": 0.62, "Vzz_axis": "at right angles to c", "isotope": "75As", "quadrupole_coupling_size_MHz": 135, "highest_NQR_line_MHz": 71.8}}}, "structure": {"cell": {"a": 5.879, "c": 11.437}, "sites": [["Be", "2a", 0, 0, 0], ["Cd", "2b", 0, 0, 0.5], ["Sn", "4d", 0, 0.5, 0.25], ["As", "8i", 0.2242, 0.2242, 0.1113]], "relaxed_in": "r²SCAN+rVV10", "starting_structure": "a calculated one from the Alexandria database"}, "ground_state": {"method": "r²SCAN+rVV10", "program": "dft", "energy_above_hull_meV_per_atom": 10, "magnetic_order": "none"}, "notes_on_the_results": {"notes": ["By Löwdin's projections, As's p orbital along the axis of Vzz holds 1.48 electrons, and the two across it 1.16 each on average. These counts move charge from anions to cations, so they compare only between sites with like neighbours, and to about 0.03 electron. In our tests such counts followed large changes of a gradient, but not always those of about 10%.", "The remaining notes are on the crystal's structure and ground state.", "In r²SCAN+rVV10, a gap as narrow as this crystal's is often half the real one, or less."]}, "run_times": {"this_property": ["r²SCAN+rVV10 single point with electric field gradients (8 atoms, 200 k-points): 16 s on 4 vCPUs (AMD EPYC).", "r²SCAN+rVV10 single point (8 atoms, 200 k-points): 21 s on 4 vCPUs (AMD EPYC).", "Together these used 2.5 vCPU-minutes."]}}